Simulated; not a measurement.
{"formula": "Ti2RuGe2", "space_group": "P4/mbm", "property": "orbital make-up of the electronic states", "method": {"name": "r²SCAN, with Löwdin's projections of the states", "program": "our DFT code", "known_error": "In our tests on 61 crystals, our DFT code and VASP agreed within 0.05 eV on a centre and 1 point on a share nine times in ten, but another choice of orbitals often changes a share by 10 to 60% of itself, and typically moves a centre by 0.1 eV, or by 0.3 for an early metal's d and 0.7 for a metal's p."}, "notes": ["Our DFT code projects the states on free atoms' orbitals, made orthogonal by Löwdin's method, and our own script averages over energy, so counts and shares are approximate.", "A shell's centre is the mean energy of the middle 80% of its filled states, over all its element's atoms, and its marks are the means around their 10% and 90% points. Its count includes its share of the bonds, so a formally empty shell has one too.", "Energies are from the Fermi level, and states are counted down to −12 eV, or −17 for Ti 3d, Ge 4s and Ge 4p. A shell may have gaps between its marks, so its centre is a mean and needn't be a level. Weight in a distant band can pull a mark far out, and the centre too.", "Densities of states are of both spins, and are converged to about 5%, except beside narrow peaks and in dips. Those at the Fermi level are averaged over about 0.1 eV, so beside a steep edge they take in its tail.", "The rest of the states lies in shells that aren't named, such as most elements' outer s, or in no orbital, as between the atoms. Most metals' empty p shells aren't projected on, so their neighbours' counts and shares take in part of that weight."], "structure": {"cell": {"a": 6.327, "c": 3.846}, "sites": [["Ti", "4g", 0.1677, 0.6677, 0], ["Ru", "2b", 0, 0, 0.5], ["Ge", "4h", 0.361, 0.861, 0.5]], "relaxed_in": "r²SCAN", "starting_structure": "a calculated one from the Alexandria database"}, "values": {"filled_shells": {"Ti 3d": {"electrons_per_atom": 2.9, "centre_eV": -2.03, "lower_mark_eV": -5.4, "upper_mark_eV": -0.3}, "Ru 4d": {"electrons_per_atom": 7.4, "centre_eV": -2.54, "lower_mark_eV": -5.0, "upper_mark_eV": -0.7}, "Ge 4s": {"electrons_per_atom": 1.3, "centre_eV": -9.72, "lower_mark_eV": -11.7, "upper_mark_eV": -5.8}, "Ge 4p": {"electrons_per_atom": 3.0, "centre_eV": -3.87, "lower_mark_eV": -7.1, "upper_mark_eV": -1.7}}, "states_at_the_fermi_level_per_eV_per_atom": 0.45, "mean_states_per_eV_per_atom_in_ranges_from_the_fermi_level": {"−1.5 to 0 eV": 0.59, "−0.3 to 0 eV": 0.72, "0 to 0.3 eV": 0.49, "0 to 1.5 eV": 0.92}, "shares_at_the_fermi_level_percent": {"Ti 3d": 63, "Ru 4d": 23, "Ge 4p": 5, "Ge 4s": 1, "the rest": 7}, "states_at_the_fermi_level_per_eV_per_atom_of_its_element": {"Ti 3d": 0.71, "Ru 4d": 0.52, "Ge 4s": 0.008, "Ge 4p": 0.058}}, "ground_state": {"method": "r²SCAN", "program": "our DFT code", "energy_above_hull_meV_per_atom": 83, "magnetic_order": "none"}, "notes_on_the_results": {"notes": ["Within 1.5 eV of the Fermi level the density of states, per eV and atom and averaged over about 0.1 eV, is highest (1.49) at +1.20 eV. It stays above half of that from +0.38 to +1.43 eV. Within 1.5 eV of the Fermi level it is lowest (0.40) at −0.65 eV."]}, "run_times": {"this_property": ["Our DFT code, r²SCAN single point with density of states (10 atoms, 324 k-points, 2,057-point k-mesh for the density of states): 15 s on 16 vCPUs (AMD EPYC)."]}}